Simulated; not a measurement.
{"formula": "Y7FeCl12", "space_group": "R-3", "property": "band gap", "method": {"name": "HSE06, without phonons or spin–orbit coupling", "program": "dft", "known_error": "In our tests on 44 magnetic insulators of 3d metals, HSE06 missed the measured gap, mostly an edge of absorption, by 0.7 eV on average, and was usually too wide."}, "notes": ["Whether the gap is direct is judged in the zone of the magnetic cell, which is twice as large as the crystal's primitive cell and folds its bands.", "HSE06 can hold up moments and open a false gap in a compound that is really a metal, as many with one d electron or a mixed valence are.", "The remaining notes are on the crystal's structure and ground state.", "r²SCAN+rVV10 can choose the wrong magnetic order, or give one to a crystal that really has none.", "r²SCAN puts the magnetic metals Cr, Fe and Co too low in energy beside many of their compounds, so this crystal's energy above the hull may be too high."], "caution": "Some of these results are doubtful; see the notes after them.", "structure": {"cell": {"a": 13.879, "c": 9.65}, "sites": [["Y", "3a", 0, 0, 0], ["Y", "18f", 0.0422, 0.1675, 0.3494], ["Fe", "3b", 0, 0, 0.5], ["Cl", "18f", 0.0204, 0.5844, 0.1597], ["Cl", "18f", 0.0464, 0.176, 0.8437]], "relaxed_in": "r²SCAN+rVV10", "starting_structure": "a guess, made by putting other elements into another crystal's structure, and relaxing or resizing it with learned potentials"}, "values": {"band_gap_eV": 0.55, "gap_type": "indirect, but nearly direct", "least_direct_gap_eV": 0.56, "sizes_of_the_largest_moments_within_atomic_spheres_μB": {"Fe": 1.29, "Y": 0.12}}, "ground_state": {"method": "r²SCAN+rVV10", "program": "dft", "energy_above_hull_meV_per_atom": 40, "band_gap_eV": 0.21, "magnetic_order": "antiferromagnetic"}, "notes_on_the_results": {"notes": ["The moments change markedly in HSE06: one on Fe is 1.29 μB, against 0.45 μB in r²SCAN+rVV10.", "The remaining notes are on the crystal's structure and ground state.", "In its magnetic order, a distortion strains the crystal by up to 0.8% and shifts atoms by up to 0.03 Å, which is averaged out in the structure that is given."]}, "run_times": {"this_property": ["HSE06 single point with band energies, 2 runs (40 atoms, 6 k-points, spin-polarised): 3.2 min (bands at 7 k-points) and 6.0 min (bands at 8 k-points) on 32 vCPUs (Intel Xeon).", "PBEsol+U single point, 6 runs (40 atoms, 4 k-points, spin-polarised): 21 s to 1.8 min each on 4 vCPUs (Intel Xeon), summing to 4.7 min.", "PBEsol+U search for the lowest filling of the orbitals (40 atoms, 4 k-points, spin-polarised, light settings): 74 s on 4 vCPUs (Intel Xeon).", "HSE06 single point (40 atoms, 6 k-points, spin-polarised): 1.9 min on 32 vCPUs (Intel Xeon).", "Together these used 6.3 vCPU-hours."]}}